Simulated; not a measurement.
{"formula": "Ta2Mn3Si", "space_group": "P6_3/mmc", "property": "magnetic ground state among collinear orders", "method": {"name": "r²SCAN", "program": "dft", "known_error": "On metals of V to Ni other than oxides and halides in our tests, it told rightly whether a magnet has a net moment or is an antiferromagnet in 82 of 96, made strong magnets' net moments 14% too large on average, and gave moments to 13 of 22 that have no magnetic order. Its competing phases and elements may have used any of our builds. Put on one zero, their energies agreed within 0.13 meV per atom in nine of ten, but about one magnetic run in fifty ended in another state."}, "notes": ["The moments are spins alone, and a site's is that within a sphere whose radius is about 0.4 of its atom's shortest bond.", "The values with spin–orbit coupling rest on a further run, with no atom moved and the spins started along c. All the others leave it out.", "Plain r²SCAN's moments in the antiferromagnetic metals that we tested were about right where the measured ones are large, but 1 to 2 μB too high where those are about 2 μB or less. Plain r²SCAN also gives moments, small or large, to many metals that have no magnetic order."], "caution": "Some of these results are doubtful; see the notes after them.", "structure": {"cell": {"a": 4.895, "c": 7.795}, "sites": [["Ta", "4f", "1/3", "2/3", 0.0641], ["Mn", "6h", 0.8296, 0.6592, 0.25], ["Si", "2a", 0, 0, 0]], "relaxed_in": "r²SCAN", "starting_structure": "a calculated one, made by putting other elements into a structure from the Materials Project or the Crystallography Open Database and relaxing it with the learned potential PET-OMat"}, "values": {"magnetic_order": "antiferromagnetic", "kind_of_order_is_decided_in_this_method": true, "net_moment_μB_per_formula_unit": 0.0, "site_moments_μB": {"Ta": [0.14, -0.14], "Mn": [2.0, -2.0]}, "with_spin_orbit": {"sizes_of_spin_moments_μB": {"Mn": 2.0}}, "without_it_on_the_same_k_points": {"sizes_of_spin_moments_μB": {"Mn": 2.0}}, "list_of_orders": [{"order": "spins opposed in none of the Mn–Mn pairs at 2.37 Å, none at 2.48 Å, half at 4.18 Å and none at 4.20 Å", "energy_meV_per_magnetic_atom": -12.7}, {"order": "the ground state's order (spins opposed in none of the Mn–Mn pairs at 2.37 Å, none at 2.48 Å, all at 4.18 Å and none at 4.20 Å)", "energy_meV_per_magnetic_atom": -12.1}, {"order": "parallel spins (1.6 μB on Mn)", "energy_meV_per_magnetic_atom": 0}, {"order": "spins opposed in 1/3 of the Mn–Mn pairs at 2.37 Å, 1/3 at 2.48 Å, 2/3 at 4.18 Å and 1/3 at 4.20 Å", "energy_meV_per_magnetic_atom": 1.2}]}, "ground_state": {"method": "r²SCAN", "program": "dft", "energy_above_hull_meV_per_atom": 0}, "notes_on_the_results": {"notes": ["By their coarse meshes of k-points, the list's energies can be several meV off.", "Spins are parallel out to 2.50 Å, and opposed in all of the Mn–Mn pairs at 4.16 Å and in none at 4.24 Å. The spins form alternating (001) layers, 3.9 Å apart.", "This is the lowest state found from 20 collinear starts. The list's distances and energies, per Mn, are from rougher runs with fewer k-points, on the structure relaxed from parallel spins. With the two compared states relaxed and with the full k-points, this state lies 20 meV per Mn below parallel spins. The order that is lowest in the list has no final run to set against this one, so the pattern of the opposed spins is in doubt. The list leaves out further states, from +11.2 up."]}}